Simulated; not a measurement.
{"formula": "Ta4Nb5Pt2", "space_group": "C2/m", "property": "orbital make-up of the electronic states", "method": {"name": "r²SCAN, with Löwdin's projections of the states", "program": "our DFT code", "known_error": "In our tests on 61 crystals, our DFT code and VASP agreed within 0.05 eV on a centre and 1 point on a share nine times in ten, but another choice of orbitals often changes a share by 10 to 60% of itself, and typically moves a centre by 0.1 eV, or by 0.3 for an early metal's d and 0.7 for a metal's p."}, "notes": ["Our DFT code projects the states on free atoms' orbitals, made orthogonal by Löwdin's method, and our own script averages over energy, so counts and shares are approximate.", "A shell's centre is the mean energy of the middle 80% of its filled states, over all its element's atoms, and its marks are the means around their 10% and 90% points. Its count includes its share of the bonds, so a formally empty shell has one too.", "Energies are from the Fermi level, and states are counted down to −12 eV, or −17 for Ta 5d and Nb 4d. A shell may have gaps between its marks, so its centre is a mean and needn't be a level. Weight in a distant band can pull a mark far out, and the centre too.", "Densities of states are of both spins, and are converged to about 5%, except beside narrow peaks and in dips. Those at the Fermi level are averaged over about 0.1 eV, so beside a steep edge they take in its tail.", "The rest of the states lies in shells that aren't named, such as most elements' outer s, or in no orbital, as between the atoms. Most metals' empty p shells aren't projected on, so their neighbours' counts and shares take in part of that weight.", "These states are calculated without spin–orbit coupling, which would split Pt 5d and Ta 5d."], "structure": {"cell": {"a": 16.879, "b": 3.304, "c": 7.155, "beta": 106.44}, "sites": [["Ta", "4i", 0.1817, 0, 0.8985], ["Ta", "4i", 0.4582, 0, 0.291], ["Nb", "2a", 0, 0, 0], ["Nb", "4i", 0.2704, 0, 0.364], ["Nb", "4i", 0.3664, 0, 0.8343], ["Pt", "4i", 0.0996, 0, 0.4467]], "relaxed_in": "r²SCAN", "starting_structure": "a calculated one from the Alexandria database"}, "values": {"filled_shells": {"Ta 5d": {"electrons_per_atom": 4.0, "centre_eV": -2.06, "lower_mark_eV": -4.7, "upper_mark_eV": -0.5}, "Nb 4d": {"electrons_per_atom": 4.3, "centre_eV": -2.13, "lower_mark_eV": -4.6, "upper_mark_eV": -0.5}, "Pt 5d": {"electrons_per_atom": 8.8, "centre_eV": -4.31, "lower_mark_eV": -5.4, "upper_mark_eV": -2.0}}, "states_at_the_fermi_level_per_eV_per_atom": 0.68, "mean_states_per_eV_per_atom_in_ranges_from_the_fermi_level": {"−1.5 to 0 eV": 1.07, "−0.3 to 0 eV": 0.74, "0 to 0.3 eV": 0.72, "0 to 1.5 eV": 0.77}, "shares_at_the_fermi_level_percent": {"Nb 4d": 42, "Ta 5d": 35, "Pt 5d": 8, "the rest": 15}, "states_at_the_fermi_level_per_eV_per_atom_of_its_element": {"Ta 5d": 0.65, "Nb 4d": 0.63, "Pt 5d": 0.29}}, "ground_state": {"method": "r²SCAN", "program": "our DFT code", "energy_above_hull_meV_per_atom": 77, "magnetic_order": "none"}, "notes_on_the_results": {"notes": ["Within 1.5 eV of the Fermi level the density of states, per eV and atom and averaged over about 0.1 eV, is highest (1.44) at −1.35 eV. It stays above half of that from −2.63 to −0.12 eV, which reaches beyond those 1.5 eV. Within 1.5 eV of the Fermi level it is lowest (0.61) at the upper end of that range."]}, "run_times": {"this_property": ["Our DFT code, r²SCAN single point with density of states (11 atoms, 605 k-points, 4,000-point k-mesh for the density of states): 76 s on 16 vCPUs (AMD EPYC)."]}}